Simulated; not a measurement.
{"formula": "FeBeSi", "space_group": "I4mm", "property": "effective masses", "method": {"name": "r²SCAN without spin–orbit coupling or phonons, as the bare bands' conductivity masses, averaged over each edge's carriers at 300 K", "program": "The DFT code and BoltzTraP2 26.3.1", "known_error": "We have no test on the edges of a gap that may lie between d levels, whose masses depend strongly on the functional."}, "notes": ["A carrier's mass is the harmonic mean over directions.", "The distance to the next band is the least at one k-point, among the states within 0.1 eV of the edge.", "Coordinates of k are in the reciprocal axes of the conventional cell.", "The remaining notes are on the crystal's structure and ground state.", "r²SCAN puts the magnetic metals Cr, Fe and Co too low in energy beside many of their compounds, so one that has been made can seem unstable, most of all where that element is among its competing phases.", "In an intermetallic compound, boride, carbide or silicide of a transition metal, the gap in r²SCAN can be too wide as well as too narrow."], "caution": "Some of these results are doubtful; see the notes after them.", "values": {"electron_mass_mₑ": 1.5, "electron_masses_by_direction_mₑ": {"in the ab plane": 1.6, "along c": 1.4}, "electron_density_of_states_mass_mₑ": 3.7, "effective_density_of_conduction_states_at_300_K_per_cm3": 1.8e+20, "conduction_bottom_at": "near k = (0.31, 0.31, 1)", "distance_to_the_next_conduction_band_eV": 1.66, "hole_mass_mₑ": 0.42, "hole_masses_by_direction_mₑ": {"in the ab plane": 0.59, "along c": 0.27}, "hole_density_of_states_mass_mₑ": 1.2, "effective_density_of_valence_states_at_300_K_per_cm3": 3.2e+19, "valence_top_at": "near k = (0.23, 0.23, 0)", "distance_to_the_next_valence_band_eV": 1.27}, "structure": {"cell": {"a": 2.795, "c": 7.325}, "sites": [["Fe", "2a", 0, 0, 0], ["Be", "2a", 0, 0, 0.3437], ["Si", "2a", 0, 0, 0.6693]], "relaxed_in": "r²SCAN", "starting_structure": "a calculated one from the Alexandria database"}, "ground_state": {"method": "r²SCAN", "program": "dft", "energy_above_hull_meV_per_atom": 17, "magnetic_order": "none"}, "notes_on_the_results": {"notes": ["The gap of these bands, 0.62 eV, is well under HSE06's with spin–orbit coupling, 1.52, but HSE06 can overstate the gaps of such compounds, so either may be the nearer.", "The remaining notes are on the crystal's structure and ground state.", "The crystal lies 17 meV per atom above another structure of this formula, one from Alexandria in space group Fdd2."]}, "run_times": {"this_property": ["r²SCAN single point with band energies, 6 runs (3 atoms, 864 k-points): from 6 s (bands at 161 k-points) to 10 s (bands at 320 k-points) on 4 vCPUs (Intel Xeon), summing to 46 s.", "BoltzTraP2, band interpolation and Boltzmann transport (3 atoms, 2 bands, 636 irreducible k-points): 19 s on 4 vCPUs (Intel Xeon).", "Together these used 4.3 vCPU-minutes."]}}